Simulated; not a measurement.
{"property": "energy of a planar fault", "host": "Pd", "host_structure": "fcc", "fault": "intrinsic stacking fault on (1 1 1)", "condition": "+3% of normal strain", "series": ["The intrinsic stacking fault on (1 1 1) in fcc Pd, by normal strain"], "definition": "The energy is the excess over the perfect crystal, for each unit of the fault's area. The strain lies along the normal, with the plane's lattice held. Every functional's energy is at r²SCAN's constant normal stress, and counts the work done against that, which is most of the strain's effect, so their agreement on it says little.", "method": "r²SCAN, with plane waves and PAW, in a periodic cell of 11 atoms with no vacuum, and one fault in its 26 Å. The stacking defines the structure, so none was searched for. The atoms and the cell relaxed along the normal, keeping the threefold symmetry. The plane waves faded out smoothly about a cutoff of 390 eV, with Gaussian smearing of 0.2 eV, and energies are taken to zero width. It was relaxed on 22×22×3 k-points, and its energy is on 40×40×5. r²SCAN gives the perfect crystal a moment of up to 0.39 μB an atom, though it isn't a magnet, so every run was without spin. PBEsol, RPBE and LDA repeated it as single points on r²SCAN's structures, at 360, 360 and 360 eV. The structures were scaled by 0.992 for PBEsol, 1.018 for RPBE and 0.982 for LDA, which brings the pure host to that functional's own volume. There is no spin–orbit coupling, and no vibration or temperature. Neighbours are listed out to 3.37 Å, or to 1.22 times the nearest one's distance if that is more.", "known_errors": "Against measured intrinsic faults in eight fcc metals, three of them from compilations, the median error was 7% (11 mJ/m²) in r²SCAN, 9% in PBEsol and 21% in RPBE. Other stackings weren't checked, nor any hcp metal but Co. Cells half as long again moved 14 faults' energies by 1.2 mJ/m² (0.5%) on average, and at most by 9 (2.5%). A metal's expansion is an estimate, corrected by the finer mesh's stress and a guessed stiffness, and can differ by 0.05 Å from its relaxed structure's. The effect of strain or of carriers hasn't been checked against measurements.", "fault_energy_mJ_per_m2": {"r2SCAN": 124, "PBEsol": 134, "RPBE": 94.8, "LDA": 149}, "agreement": "The methods agree on the sign. They span 54.2, or 43% of their mean size.", "at_the_fault_r2SCAN": {"energy_for_each_cell_of_the_plane_meV": 51.3, "area_of_that_cell_ang2": 6.62, "on_the_coarser_mesh_mJ_per_m2": 126, "expansion_along_the_normal_ang": 0.05, "layers_by_cubic_or_hexagonal_stacking": "ccccchhcccc", "nearest_inequivalent_atoms": [{"element": "Pd", "height_ang": -3.51, "stacking": "cubic", "neighbours_ang": "6 Pd at 2.765, 3 Pd at 2.818, 3 Pd at 2.831", "bader_charge_e": 0.0}, {"element": "Pd", "height_ang": -1.18, "stacking": "hexagonal", "neighbours_ang": "6 Pd at 2.765, 3 Pd at 2.831, 3 Pd at 2.842", "bader_charge_e": 0.0}]}, "perfect_crystal_r2SCAN": {"space_group": "Fm-3m (225)", "unstrained_cell_to_which_the_indices_refer": {"a_ang": 3.91, "b_ang": 3.91, "c_ang": 3.91, "alpha": 90.0, "beta": 90.0, "gamma": 90.0}, "bulk_modulus_at_fixed_shape_and_sites_GPa": 184, "stress_xx_yy_zz_GPa_tension_positive": [3.6, 3.6, 7.2], "atoms": [{"element": "Pd", "neighbours_ang": "6 Pd at 2.765, 6 Pd at 2.820", "bader_charge_e": 0.0}]}, "structure_r2SCAN": {"space_group": "P-3m1 (164)", "cell_ang": [[2.765, 0.0, 0.0], [1.382, 2.394, 0.0], [0.0, 0.0, 25.621]], "atoms_ang": ["Pd 0.000 0.000 -0.020", "Pd 2.765 1.596 2.304", "Pd 1.382 0.798 4.629", "Pd 0.000 0.000 6.954", "Pd 2.765 1.596 9.276", "Pd 1.382 0.798 11.614", "Pd 2.765 1.596 13.966", "Pd 1.382 0.798 16.303", "Pd 0.000 0.000 18.626", "Pd 2.765 1.596 20.950", "Pd 1.382 0.798 23.275"]}, "run_times": ["r²SCAN relaxation of the perfect crystal, in the DFT code (1 atoms): 13 s on 8 vCPUs (AMD EPYC).", "r²SCAN relaxation of a fault, with single points of it and of the perfect crystal, in the DFT code (11 atoms): 149 s on 16 vCPUs (AMD EPYC 9755).", "PBEsol search for the perfect crystal's volume, in the DFT code (1 atoms): 3 s on 8 vCPUs (AMD EPYC).", "PBEsol single points on r²SCAN's structures, in the DFT code (11 atoms): 55 s on 16 vCPUs (AMD EPYC 9755).", "RPBE search for the perfect crystal's volume, in the DFT code (1 atoms): 6 s on 8 vCPUs (AMD EPYC).", "RPBE single points on r²SCAN's structures, in the DFT code (11 atoms): 45 s on 16 vCPUs (AMD EPYC 9755).", "LDA search for the perfect crystal's volume, in the DFT code (1 atoms): 5 s on 8 vCPUs (AMD EPYC).", "LDA single points on r²SCAN's structures, in the DFT code (11 atoms): 36 s on 16 vCPUs (AMD EPYC 9755)."]}